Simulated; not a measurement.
{"title": "On bare wurtzite ZnO(10-10), NbF₅ converts the oxide: one Zn atom leaves with F ligands, and the rest of the reagent stays", "sort": "conversion", "process": "A model of a step in thermal atomic layer etching. Materials and reagents are varied systematically, so this pair needn't be a known or workable etch.", "surface": "bare wurtzite ZnO(10-10). The reacting atom is one of the top Zn atoms, chosen for its low coordination. It starts with 3 O as neighbours.", "notation": "Each energy is that of its equation's right side less the left, so it's negative where energy is released. What isn't in square brackets is a gas.", "series": [{"series": "On oxides, NbF₅ converts the oxide: a metal atom leaves with F ligands, and the rest of the reagent stays", "what_changes": "the surface", "here": "bare wurtzite ZnO(10-10)"}, {"series": "On bare wurtzite ZnO(10-10), a reagent converts the oxide: one Zn atom leaves with F ligands, and the rest of the reagent stays", "what_changes": "the reagent", "here": "NbF₅"}], "method": {"slab": "The slab was cut from the bulk crystal, with 4 bilayers, of which the lowest 2 are held. Its back is bare and relaxed. For this record DFT relaxed all but the 64 held atoms of the slab's 128 (Zn₆₄O₆₄), in a periodic cell of 12.23 by 12.23 Å at 116° (1.34 nm²) that is 30 Å high.", "dft": "Plane-wave PAW DFT in our DFT code, with a cutoff of 570 eV (around which the plane waves fade out), the Γ point alone, Gaussian smearing of 0.02 eV and a dipole correction. Each gas is one molecule in a box, at the same cutoff. Structures were converged on r²SCAN+rVV10's own forces, to 0.03 eV/Å unless a doubt says otherwise, by our optimiser, in which a learned potential only chooses the next point. Each energy is then a single point with a search for lower electronic states, magnetic ones included. The values in HSE06-D3(BJ), rev-vdW-DF2, RPBE and ωB97M-V are such single points on r²SCAN+rVV10's structures, and not those methods' own minima or saddles. RPBE has no dispersion term, so can put a state that dispersion binds, as it does a large adsorbed molecule, far too high.", "search": "Each changed surface was searched with the potential PET-MAD-S 1.6, learned from r²SCAN without spin, with D3(BJ) added, in 528 relaxations from random starts, short hot dynamics, ligands placed anew and hops of anions. Only forms in which every ligand is whole and bonded to some metal atom or the new centre, and no other metal atom has moved by over 1.6 Å, were counted. Those counts include a deeper search, from new starts and with more moves of anions, for the surface with 1 Nb in place of its Zn atom, and 3 F adsorbed. Molecules' shapes and spins were searched with the learned potential OrbMol-v2. DFT relaxed the lowest one or few of each, and its own lowest is given. A lower form may exist."}, "known_errors": ["This sort of step hasn't been checked against measurements on surfaces.", "A search with twice the effort and another seed led DFT to a form of one of the changed surfaces over 0.1 eV lower in 11 of 46 repeated cases (by up to 1.33 eV). Those repeats were made without any deeper search. On halides, slabs with 1.5 to 2.1 times the atoms changed 12 cases' energies by 0.076 eV on average (2.1% of their mean size), and by at most 0.22. VASP, on the same structures and where it found the same total moments, changed 26 cases' energies by 0.035 eV on average (1.3% of their mean size), and by at most 0.18. A finer k-mesh changed 24 cases' energies by 0.007 eV on average (0.2% of their mean size), and by at most 0.08.", "With two or more ligands on the atom, one search alone can miss a far lower form. ", "Molecules and crystals passed our check of the changes between like cases, against measured or tabulated enthalpies, which include the vibrations that these energies lack. r²SCAN+rVV10's mean errors, with their shares of the enthalpies' mean size, were 0.17 eV (5%) for 19 sublimations of halides, 0.10 eV (9%) for 13 gaseous dimers and adducts, 0.31 eV (33%) for 9 gas reactions that each exchange two to four F for Cl (half of it from InF₃ alone) and 0.33 eV (35%) for 4 reactions that form gaseous acetylacetonates. In the first two groups its values mostly lie above the enthalpies. On r²SCAN+rVV10's structures the four shares were 4, 8, 50 and 52% in HSE06-D3(BJ); 11, 10, 39 and 46% in rev-vdW-DF2; 43, 42, 41 and 53% in RPBE; 4, 5, 35 and 24% in ωB97M-V.", "Energies are electronic ones, extrapolated to no smearing, with no zero-point, thermal or entropy terms and no spin–orbit coupling. They hold for this slab and coverage, and the slab's size wasn't varied for this case.", "These are differences between minima. No barrier was calculated, nor any decomposition of the ligands, and each gas is the one written molecule, though some would condense or form larger ones.", "A conversion counts from the free reagent and the bare surface, so it includes the binding of all that stays. The merely adsorbed reagent may lie far lower, so a negative value doesn't show that the oxide is etched."], "values": [{"quantity": "energy of the conversion", "definition": "[the starting surface] + NbF₅ → [the surface with 1 Nb in place of its Zn atom, and 3 F adsorbed] + ZnF₂", "eV": {"r²SCAN+rVV10": -0.28, "HSE06-D3(BJ)": -0.46, "rev-vdW-DF2": -0.25, "RPBE": -0.15, "ωB97M-V": -0.58}, "agreement": "The 4 methods with dispersion agree on the sign, and span 0.33 eV, or 118% of r²SCAN+rVV10's value. RPBE, without dispersion, has the same sign as r²SCAN+rVV10."}], "notes": ["In the converted surface, 1 of the surface's own O has changed site. That state's energy includes this, on which the methods can differ much."], "states": {"about": "All of these are r²SCAN+rVV10's, unless a key names another method. An atom's number is its place in the cell, and a bonded neighbour is any atom within about 1.3 times the sum of the covalent radii. A slab's gap and edges are those of the whole thin slab at its k-points, surface states and underside included, so they aren't the material's own. Where a molecule has no bound empty level, its LUMO is a state of its box. The dipole is the whole cell's, and is positive where its positive end is on top. Numbers differ from state to state. Positions are those of the reacting atom, its ligands and their bonded neighbours, or of the atoms around a vacancy, with the vacuum along +z.", "each": [{"state": "the starting surface", "formula": "Zn₆₄O₆₄", "bonded_neighbours_Å": {"Zn115": "O123 1.84, O107 1.91, O110 1.91"}, "bonds_that_tie_it_to_the_surface_Å": {"Zn115": [1.84, 1.91, 1.91]}, "bader_charges_e": {"Zn115": 1.25}, "gap_eV": {"r²SCAN+rVV10": 1.26, "HSE06-D3(BJ)": 2.55}, "band_edges_from_the_vacuum_eV": {"r²SCAN+rVV10": {"highest_filled": -5.91, "lowest_empty": -4.65}, "HSE06-D3(BJ)": {"highest_filled": -6.72, "lowest_empty": -4.17}}, "dipole_e_Å": -0.02, "positions_Å": "O107 -3.77 9.94 14.35; O110 -5.47 7.20 14.35; Zn115 -3.92 8.13 14.97; O123 -2.39 7.18 15.32"}, {"state": "NbF₅", "formula": "NbF₅", "bonded_neighbours_Å": {"Nb1": "F4 1.84, F6 1.84, F5 1.84, F3 1.87, F2 1.87"}, "bader_charges_e": {"Nb1": 3.08, "F6": -0.6}}, {"state": "the surface with 1 Nb in place of its Zn atom, and 3 F adsorbed", "formula": "NbZn₆₃O₆₄F₃", "other_starts_relaxed_by_dft_lie_higher_by_eV": [0.0, 0.01, 0.04], "bonded_neighbours_Å": {"Nb128": "O127 1.80, O122 1.85, O110 1.99, O107 2.17, F130 1.91"}, "bonds_that_tie_it_to_the_surface_Å": {"Nb128": [1.8, 1.85, 1.99, 2.17]}, "ligands'_bonds_to_metal_atoms_Å": ["F: F129–Zn113 2.06, F129–Zn119 1.91", "F: F130–Nb128 1.91", "F: F131–Zn103 2.03, F131–Zn104 2.04, F131–Zn119 2.11"], "bader_charges_e": {"Nb128": 2.79, "F129": -0.75, "F130": -0.69, "F131": -0.79, "sum over the ligands": -2.22}, "gap_eV": {"r²SCAN+rVV10": 1.31, "HSE06-D3(BJ)": 2.61}, "band_edges_from_the_vacuum_eV": {"r²SCAN+rVV10": {"highest_filled": -6.48, "lowest_empty": -5.17}, "HSE06-D3(BJ)": {"highest_filled": -7.34, "lowest_empty": -4.73}}, "dipole_e_Å": -0.43, "positions_Å": "Zn103 -7.20 8.14 14.33; Zn104 -5.38 11.07 14.34; O107 -3.87 9.82 14.37; O110 -5.37 7.50 14.20; Zn113 -6.84 13.48 15.31; Zn119 -8.61 11.19 15.32; O122 -2.56 7.22 15.19; O127 -5.11 6.96 16.67; Nb128 -4.13 8.08 15.65; F129 -7.85 12.31 16.67; F130 -3.72 9.46 16.92; F131 -6.90 9.98 15.13"}, {"state": "ZnF₂", "formula": "ZnF₂", "bonded_neighbours_Å": {"Zn1": "F3 1.71, F2 1.71"}, "bader_charges_e": {"Zn1": 1.36, "F2": -0.68, "F3": -0.68}, "homo_lumo_gap_eV": {"r²SCAN+rVV10": 6.46, "HSE06-D3(BJ)": 7.92}, "positions_Å": "Zn1 8.00 8.00 8.00; F2 8.52 7.80 6.38; F3 7.49 8.20 9.62"}]}, "run_times": ["r²SCAN+rVV10 relaxation in our DFT code, with the learned potential PET-MAD choosing the steps, 5 runs (128 to 131 atoms): 30 to 77 s each on 16 vCPUs (AMD EPYC, Intel Xeon).", "r²SCAN+rVV10 single point in our DFT code, with a search for lower electronic states, 5 runs (128 to 131 atoms): 71 to 148 s each on 16 vCPUs (AMD EPYC).", "search for low forms with the learned potential PET-MAD and D3(BJ), 3 runs (129 to 131 atoms): 1,742 to 2,209 s each on 16 vCPUs (AMD EPYC).", "search for low forms with the learned potential PET-MAD and D3(BJ), 2 runs (128 to 129 atoms): 1,570 to 2,413 s each on 32 vCPUs (AMD EPYC).", "rev-vdW-DF2 single point in our DFT code, with a search for lower electronic states, 2 runs (128 to 131 atoms): 40 to 87 s each on 16 vCPUs (AMD EPYC).", "RPBE single point in our DFT code, with a search for lower electronic states, 2 runs (128 to 131 atoms): 31 to 62 s each on 16 vCPUs (AMD EPYC).", "HSE06-D3(BJ) single point in our DFT code, with a search for lower electronic states (128 atoms): 13 s on one H200.", "ωB97M-V single point in our DFT code, with a search for lower electronic states, 2 runs (128 to 131 atoms): 30 to 32 s each on one H100.", "search for a molecule's low forms with the learned potential OrbMol-v2, 2 runs (3 to 6 atoms): 10 to 16 s each on 8 vCPUs (AMD EPYC).", "r²SCAN+rVV10 relaxation of a molecule in our DFT code, with the learned potential OrbMol-v2 choosing the steps, 2 runs (3 to 6 atoms): 16 s each on 16 vCPUs (AMD EPYC).", "r²SCAN+rVV10 single point of a molecule in our DFT code, with a search for lower electronic states, 2 runs (3 to 6 atoms): 30 to 39 s each on 8 vCPUs (AMD EPYC).", "rev-vdW-DF2 single point of a molecule in our DFT code, with a search for lower electronic states, 2 runs (3 to 6 atoms): 16 to 20 s each on 8 vCPUs (AMD EPYC).", "RPBE single point of a molecule in our DFT code, with a search for lower electronic states, 2 runs (3 to 6 atoms): 10 to 11 s each on 8 vCPUs (AMD EPYC).", "HSE06-D3(BJ) single point of a molecule in our DFT code, with a search for lower electronic states (6 atoms): 12 s on one H200.", "ωB97M-V single point of a molecule in our DFT code, with a search for lower electronic states (6 atoms): 12 s on one H200.", "HSE06-D3(BJ) single point in our DFT code, with a search for lower electronic states (131 atoms): 19 s on one H100.", "HSE06-D3(BJ) single point of a molecule in our DFT code, with a search for lower electronic states (3 atoms): 22 s on 8 vCPUs (AMD EPYC).", "ωB97M-V single point of a molecule in our DFT code, with a search for lower electronic states (3 atoms): 60 s on 8 vCPUs (AMD EPYC)."]}